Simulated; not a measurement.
{"formula": "CaRuAl11", "space_group": "C2/m", "property": "orbital make-up of the electronic states", "method": {"name": "r²SCAN, with Löwdin's projections of the states", "program": "our DFT code", "known_error": "In our tests on 61 crystals, our DFT code and VASP agreed within 0.05 eV on a centre and 1 point on a share nine times in ten, but another choice of orbitals often changes a share by 10 to 60% of itself, and typically moves a centre by 0.1 eV, or by 0.3 for an early metal's d and 0.7 for a metal's p."}, "notes": ["Our DFT code projects the states on free atoms' orbitals, made orthogonal by Löwdin's method, and our own script averages over energy, so counts and shares are approximate.", "A shell's centre is the mean energy of the middle 80% of its filled states, over all its element's atoms, and its marks are the means around their 10% and 90% points. Its count includes its share of the bonds, so a formally empty shell has one too.", "Energies are from the Fermi level, and states are counted down to −12 eV, or −17 for Al 3p. A shell may have gaps between its marks, so its centre is a mean and needn't be a level. Weight in a distant band can pull a mark far out, and the centre too.", "Densities of states are of both spins, and are converged to about 5%, except beside narrow peaks and in dips. Those at the Fermi level are averaged over about 0.1 eV, so beside a steep edge they take in its tail.", "The rest of the states lies in shells that aren't named, such as most elements' outer s, or in no orbital, as between the atoms. Most metals' empty p shells aren't projected on, so their neighbours' counts and shares take in part of that weight.", "The empty d shell of Ca is projected on for the shares, and not for the counts.", "The d shell of Ca is wide enough to take in part of the neighbours' states, so its weight at the Fermi level can be too high."], "values": {"filled_shells": {"Ru 4d": {"electrons_per_atom": 7.7, "centre_eV": -2.96, "lower_mark_eV": -5.2, "upper_mark_eV": -1.1}, "Al 3p": {"electrons_per_atom": 2.2, "centre_eV": -4.28, "lower_mark_eV": -8.6, "upper_mark_eV": -1.0}}, "states_at_the_fermi_level_per_eV_per_atom": 0.38, "mean_states_per_eV_per_atom_in_ranges_from_the_fermi_level": {"−1.5 to 0 eV": 0.33, "−0.3 to 0 eV": 0.35, "0 to 0.3 eV": 0.37, "0 to 1.5 eV": 0.42}, "shares_at_the_fermi_level_percent": {"Al 3p": 51, "Ru 4d": 11, "Ca 3d": 5, "the rest": 32}, "states_at_the_fermi_level_per_eV_per_atom_of_its_element": {"Ca 3d": 0.27, "Ru 4d": 0.55, "Al 3p": 0.23}}, "structure": {"cell": {"a": 5.233, "b": 12.739, "c": 7.02, "beta": 111.01}, "sites": [["Ca", "2a", 0, 0, 0], ["Ru", "2d", 0, 0.5, 0.5], ["Al", "2c", 0, 0, 0.5], ["Al", "4e", 0.25, 0.25, 0], ["Al", "8j", 0.1055, 0.3916, 0.2242], ["Al", "8j", 0.187, 0.1732, 0.3603]], "relaxed_in": "r²SCAN", "starting_structure": "a calculated one from the Alexandria database"}, "ground_state": {"method": "r²SCAN", "program": "our DFT code", "energy_above_hull_meV_per_atom": 41, "magnetic_order": "none"}, "notes_on_the_results": {"notes": ["Within 1.5 eV of the Fermi level the density of states, per eV and atom and averaged over about 0.1 eV, is highest (0.49) at +1.20 eV. Within 1.5 eV of the Fermi level it is lowest (0.27) at −0.95 eV."]}, "run_times": {"this_property": ["Our DFT code, r²SCAN single point with density of states, 2 runs (13 atoms, 384 k-points, 2,250-point k-mesh for the density of states): 35 to 41 s each on 16 vCPUs (AMD EPYC).", "Of these, the runs added for the analysis of the shells (methods run: r²SCAN) used 11 vCPU-minutes.", "Of these, the runs added for the analysis of the Fermi level (methods run: r²SCAN) used 9.3 vCPU-minutes.", "A calculation may also rest on runs that weren't added for it."]}}